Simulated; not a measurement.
{"series": "A molecule breaks one of a surface atom's bonds (the etchant: H₂O; the surface: Si₀.₅Ge₀.₅(100)-(2×1), with one H on each dimer atom; the site: 5; the bond: to *Si (a back bond); the atom's end groups: (OH); the atom's bonds to the solid: 3)", "what_changes": "the proton's relay", "about": "These values are gathered from the members' own records, and the series may have further members that aren't given here. A pair of members is compared in the methods that have both. The methods disagree on it if two put it in opposite orders, each by more than any stated margin, and it's otherwise too close to tell if one is within that margin. Signs are counted likewise. A percentage is null where the mean size is within the margin. Agreement between methods doesn't show that they're right.", "quantities": [{"quantity": "the barrier from the lowest earlier minimum on the surface to the saddle, in eV", "methods_and_checks": ["Plane-wave PAW DFT on slabs in VASP 6.6.1, with no zero-point terms. A learned potential proposed the structures, r²SCAN+rVV10 converged them, and any other method is a single point on those. Where 17 saddles from the same search were set against experiments, mostly for small molecules on silicon and metals, r²SCAN+rVV10's energy from the gas was off by 0.38 eV on average (70% of their mean size), and too low in 16. Against seven measured activation energies of eliminations from silanes, halodisilanes and germanes in the gas, r²SCAN+rVV10 with zero-point terms was off by 0.18 eV on average (8%), and missed our mark on the changes between like reactions (0.28 eV off, or about 100% of their mean size). On those molecules ωB97M-V (7%) and CCSD(T) (5%) met our marks. The highest step of one atom's removal didn't predict the measured activation energies of eight whole etches of Si and SiO₂, and missed our mark. Three of those, all by halogens or their atoms, had a stage for which no path to a stable product was found, and the other five were off by 0.8 eV on average (about 80%). These checks, and any counts of repeated searches, are from calculations in our DFT code, another code. The quickest 26 of 28 steps that were searched afresh in both codes had the same sort of outcome, though in one a search found only a part of the path. Their r²SCAN+rVV10 barriers and other energies differed by a mean 0.018 eV (under 2%), and by at most 0.05 eV but for two reaction energies (0.13 and 0.28 eV), whose searches probably found different products. The other 2 weren't compared. RPBE has no dispersion term, so can put a state that dispersion binds, as it does a large adsorbed molecule, far too high. The methods' agreement is therefore also counted without it. A value “on a cluster” is a hybrid's on the slab, corrected to the named method on a cluster that is cut from it, and so isn't independent of that hybrid's."], "members": [{"member": "H₂O", "note": "Its own record lists a doubt.", "r²SCAN+rVV10": 2.03, "HSE06-D3(BJ)": 2.18, "rev-vdW-DF2": 1.9, "RPBE": 2.06, "ωB97M-V on a cluster": 2.33}, {"member": "none", "note": "Its own record lists a doubt.", "r²SCAN+rVV10": 1.8, "HSE06-D3(BJ)": 1.89, "rev-vdW-DF2": 1.73, "RPBE": 1.76, "ωB97M-V on a cluster": 1.97}], "agreement": {"margin": 0.03, "all methods but RPBE and ωB97M-V on a cluster": {"on_each_member's_sign": {"agree": 2, "disagree": 0}, "on_each_pair's_order": {"agree": 1, "disagree": 0}}, "all methods": {"on_each_member's_sign": {"agree": 2, "disagree": 0}, "on_each_pair's_order": {"agree": 1, "disagree": 0}}, "HSE06-D3(BJ) against r²SCAN+rVV10": {"on_each_member's_sign": {"agree": 2, "disagree": 0}, "on_each_pair's_order": {"agree": 1, "disagree": 0}, "mean_difference": 0.12, "mean_absolute_difference_as_percent_of_the_mean_size": 6.3, "mean_absolute_difference_in_changes_between_members_as_percent_of_their_mean_size": 26.1}, "rev-vdW-DF2 against r²SCAN+rVV10": {"on_each_member's_sign": {"agree": 2, "disagree": 0}, "on_each_pair's_order": {"agree": 1, "disagree": 0}, "mean_difference": -0.1, "mean_absolute_difference_as_percent_of_the_mean_size": 5.2, "mean_absolute_difference_in_changes_between_members_as_percent_of_their_mean_size": 26.1}, "RPBE against r²SCAN+rVV10": {"on_each_member's_sign": {"agree": 2, "disagree": 0}, "on_each_pair's_order": {"agree": 1, "disagree": 0}, "mean_difference": -0.005, "mean_absolute_difference_as_percent_of_the_mean_size": 1.8, "mean_absolute_difference_in_changes_between_members_as_percent_of_their_mean_size": 30.4}, "ωB97M-V on a cluster against r²SCAN+rVV10": {"on_each_member's_sign": {"agree": 2, "disagree": 0}, "on_each_pair's_order": {"agree": 1, "disagree": 0}, "mean_difference": 0.235, "mean_absolute_difference_as_percent_of_the_mean_size": 12.3, "mean_absolute_difference_in_changes_between_members_as_percent_of_their_mean_size": 56.5}}}, {"quantity": "the largest rise on the whole way from the reactants to the products, any desorption included, in eV", "methods_and_checks": ["Plane-wave PAW DFT on slabs in VASP 6.6.1, with no zero-point terms. A learned potential proposed the structures, r²SCAN+rVV10 converged them, and any other method is a single point on those. Where 17 saddles from the same search were set against experiments, mostly for small molecules on silicon and metals, r²SCAN+rVV10's energy from the gas was off by 0.38 eV on average (70% of their mean size), and too low in 16. Against seven measured activation energies of eliminations from silanes, halodisilanes and germanes in the gas, r²SCAN+rVV10 with zero-point terms was off by 0.18 eV on average (8%), and missed our mark on the changes between like reactions (0.28 eV off, or about 100% of their mean size). On those molecules ωB97M-V (7%) and CCSD(T) (5%) met our marks. The highest step of one atom's removal didn't predict the measured activation energies of eight whole etches of Si and SiO₂, and missed our mark. Three of those, all by halogens or their atoms, had a stage for which no path to a stable product was found, and the other five were off by 0.8 eV on average (about 80%). These checks, and any counts of repeated searches, are from calculations in our DFT code, another code. The quickest 26 of 28 steps that were searched afresh in both codes had the same sort of outcome, though in one a search found only a part of the path. Their r²SCAN+rVV10 barriers and other energies differed by a mean 0.018 eV (under 2%), and by at most 0.05 eV but for two reaction energies (0.13 and 0.28 eV), whose searches probably found different products. The other 2 weren't compared. RPBE has no dispersion term, so can put a state that dispersion binds, as it does a large adsorbed molecule, far too high. The methods' agreement is therefore also counted without it. A value “on a cluster” is a hybrid's on the slab, corrected to the named method on a cluster that is cut from it, and so isn't independent of that hybrid's."], "members": [{"member": "H₂O", "note": "Its own record lists a doubt.", "r²SCAN+rVV10": 2.03, "HSE06-D3(BJ)": 2.18, "rev-vdW-DF2": 1.9, "RPBE": 2.06, "ωB97M-V on a cluster": 2.33}, {"member": "none", "note": "Its own record lists a doubt.", "r²SCAN+rVV10": 1.8, "HSE06-D3(BJ)": 1.89, "rev-vdW-DF2": 1.73, "RPBE": 1.76, "ωB97M-V on a cluster": 1.97}], "agreement": {"margin": 0.03, "all methods but RPBE and ωB97M-V on a cluster": {"on_each_member's_sign": {"agree": 2, "disagree": 0}, "on_each_pair's_order": {"agree": 1, "disagree": 0}}, "all methods": {"on_each_member's_sign": {"agree": 2, "disagree": 0}, "on_each_pair's_order": {"agree": 1, "disagree": 0}}, "HSE06-D3(BJ) against r²SCAN+rVV10": {"on_each_member's_sign": {"agree": 2, "disagree": 0}, "on_each_pair's_order": {"agree": 1, "disagree": 0}, "mean_difference": 0.12, "mean_absolute_difference_as_percent_of_the_mean_size": 6.3, "mean_absolute_difference_in_changes_between_members_as_percent_of_their_mean_size": 26.1}, "rev-vdW-DF2 against r²SCAN+rVV10": {"on_each_member's_sign": {"agree": 2, "disagree": 0}, "on_each_pair's_order": {"agree": 1, "disagree": 0}, "mean_difference": -0.1, "mean_absolute_difference_as_percent_of_the_mean_size": 5.2, "mean_absolute_difference_in_changes_between_members_as_percent_of_their_mean_size": 26.1}, "RPBE against r²SCAN+rVV10": {"on_each_member's_sign": {"agree": 2, "disagree": 0}, "on_each_pair's_order": {"agree": 1, "disagree": 0}, "mean_difference": -0.005, "mean_absolute_difference_as_percent_of_the_mean_size": 1.8, "mean_absolute_difference_in_changes_between_members_as_percent_of_their_mean_size": 30.4}, "ωB97M-V on a cluster against r²SCAN+rVV10": {"on_each_member's_sign": {"agree": 2, "disagree": 0}, "on_each_pair's_order": {"agree": 1, "disagree": 0}, "mean_difference": 0.235, "mean_absolute_difference_as_percent_of_the_mean_size": 12.3, "mean_absolute_difference_in_changes_between_members_as_percent_of_their_mean_size": 56.5}}}, {"quantity": "the saddle's energy from the gas, in eV", "methods_and_checks": ["Plane-wave PAW DFT on slabs in VASP 6.6.1, with no zero-point terms. A learned potential proposed the structures, r²SCAN+rVV10 converged them, and any other method is a single point on those. Where 17 saddles from the same search were set against experiments, mostly for small molecules on silicon and metals, r²SCAN+rVV10's energy from the gas was off by 0.38 eV on average (70% of their mean size), and too low in 16. Against seven measured activation energies of eliminations from silanes, halodisilanes and germanes in the gas, r²SCAN+rVV10 with zero-point terms was off by 0.18 eV on average (8%), and missed our mark on the changes between like reactions (0.28 eV off, or about 100% of their mean size). On those molecules ωB97M-V (7%) and CCSD(T) (5%) met our marks. The highest step of one atom's removal didn't predict the measured activation energies of eight whole etches of Si and SiO₂, and missed our mark. Three of those, all by halogens or their atoms, had a stage for which no path to a stable product was found, and the other five were off by 0.8 eV on average (about 80%). These checks, and any counts of repeated searches, are from calculations in our DFT code, another code. The quickest 26 of 28 steps that were searched afresh in both codes had the same sort of outcome, though in one a search found only a part of the path. Their r²SCAN+rVV10 barriers and other energies differed by a mean 0.018 eV (under 2%), and by at most 0.05 eV but for two reaction energies (0.13 and 0.28 eV), whose searches probably found different products. The other 2 weren't compared. RPBE has no dispersion term, so can put a state that dispersion binds, as it does a large adsorbed molecule, far too high. The methods' agreement is therefore also counted without it. A value “on a cluster” is a hybrid's on the slab, corrected to the named method on a cluster that is cut from it, and so isn't independent of that hybrid's."], "members": [{"member": "H₂O", "note": "Its own record lists a doubt.", "r²SCAN+rVV10": 1.0, "HSE06-D3(BJ)": 1.27, "rev-vdW-DF2": 0.99, "RPBE": 1.95, "ωB97M-V on a cluster": 1.41}, {"member": "none", "note": "Its own record lists a doubt.", "r²SCAN+rVV10": 1.3, "HSE06-D3(BJ)": 1.43, "rev-vdW-DF2": 1.27, "RPBE": 1.74, "ωB97M-V on a cluster": 1.5}], "agreement": {"margin": 0.03, "all methods but RPBE and ωB97M-V on a cluster": {"on_each_member's_sign": {"agree": 2, "disagree": 0}, "on_each_pair's_order": {"agree": 1, "disagree": 0}}, "all methods": {"on_each_member's_sign": {"agree": 2, "disagree": 0}, "on_each_pair's_order": {"agree": 0, "disagree": 1}}, "HSE06-D3(BJ) against r²SCAN+rVV10": {"on_each_member's_sign": {"agree": 2, "disagree": 0}, "on_each_pair's_order": {"agree": 1, "disagree": 0}, "mean_difference": 0.2, "mean_absolute_difference_as_percent_of_the_mean_size": 17.4, "mean_absolute_difference_in_changes_between_members_as_percent_of_their_mean_size": 46.7}, "rev-vdW-DF2 against r²SCAN+rVV10": {"on_each_member's_sign": {"agree": 2, "disagree": 0}, "on_each_pair's_order": {"agree": 1, "disagree": 0}, "mean_difference": -0.02, "mean_absolute_difference_as_percent_of_the_mean_size": 1.7, "mean_absolute_difference_in_changes_between_members_as_percent_of_their_mean_size": 6.7}, "RPBE against r²SCAN+rVV10": {"on_each_member's_sign": {"agree": 2, "disagree": 0}, "on_each_pair's_order": {"agree": 0, "disagree": 1}, "mean_difference": 0.695, "mean_absolute_difference_as_percent_of_the_mean_size": 60.4, "mean_absolute_difference_in_changes_between_members_as_percent_of_their_mean_size": 170.0}, "ωB97M-V on a cluster against r²SCAN+rVV10": {"on_each_member's_sign": {"agree": 2, "disagree": 0}, "on_each_pair's_order": {"agree": 1, "disagree": 0}, "mean_difference": 0.305, "mean_absolute_difference_as_percent_of_the_mean_size": 26.5, "mean_absolute_difference_in_changes_between_members_as_percent_of_their_mean_size": 70.0}}}, {"quantity": "the adsorption energy, in eV", "methods_and_checks": ["Plane-wave PAW DFT on slabs in VASP 6.6.1, with no zero-point terms. A learned potential proposed the structures, r²SCAN+rVV10 converged them, and any other method is a single point on those. Where 17 saddles from the same search were set against experiments, mostly for small molecules on silicon and metals, r²SCAN+rVV10's energy from the gas was off by 0.38 eV on average (70% of their mean size), and too low in 16. Against seven measured activation energies of eliminations from silanes, halodisilanes and germanes in the gas, r²SCAN+rVV10 with zero-point terms was off by 0.18 eV on average (8%), and missed our mark on the changes between like reactions (0.28 eV off, or about 100% of their mean size). On those molecules ωB97M-V (7%) and CCSD(T) (5%) met our marks. The highest step of one atom's removal didn't predict the measured activation energies of eight whole etches of Si and SiO₂, and missed our mark. Three of those, all by halogens or their atoms, had a stage for which no path to a stable product was found, and the other five were off by 0.8 eV on average (about 80%). These checks, and any counts of repeated searches, are from calculations in our DFT code, another code. The quickest 26 of 28 steps that were searched afresh in both codes had the same sort of outcome, though in one a search found only a part of the path. Their r²SCAN+rVV10 barriers and other energies differed by a mean 0.018 eV (under 2%), and by at most 0.05 eV but for two reaction energies (0.13 and 0.28 eV), whose searches probably found different products. The other 2 weren't compared. RPBE has no dispersion term, so can put a state that dispersion binds, as it does a large adsorbed molecule, far too high. The methods' agreement is therefore also counted without it. A value “on a cluster” is a hybrid's on the slab, corrected to the named method on a cluster that is cut from it, and so isn't independent of that hybrid's."], "members": [{"member": "H₂O", "note": "Its own record lists a doubt.", "r²SCAN+rVV10": -1.03, "HSE06-D3(BJ)": -0.91, "rev-vdW-DF2": -0.91, "RPBE": -0.1, "ωB97M-V on a cluster": -0.92}, {"member": "none", "note": "Its own record lists a doubt.", "r²SCAN+rVV10": -0.5, "HSE06-D3(BJ)": -0.45, "rev-vdW-DF2": -0.46, "RPBE": -0.02, "ωB97M-V on a cluster": -0.47}], "agreement": {"margin": 0.03, "all methods but RPBE and ωB97M-V on a cluster": {"on_each_member's_sign": {"agree": 2, "disagree": 0}, "on_each_pair's_order": {"agree": 1, "disagree": 0}}, "all methods": {"on_each_member's_sign": {"agree": 1, "disagree": 0, "too_close_to_tell": 1}, "on_each_pair's_order": {"agree": 1, "disagree": 0}}, "HSE06-D3(BJ) against r²SCAN+rVV10": {"on_each_member's_sign": {"agree": 2, "disagree": 0}, "on_each_pair's_order": {"agree": 1, "disagree": 0}, "mean_difference": 0.085, "mean_absolute_difference_as_percent_of_the_mean_size": 11.1, "mean_absolute_difference_in_changes_between_members_as_percent_of_their_mean_size": 13.2}, "rev-vdW-DF2 against r²SCAN+rVV10": {"on_each_member's_sign": {"agree": 2, "disagree": 0}, "on_each_pair's_order": {"agree": 1, "disagree": 0}, "mean_difference": 0.08, "mean_absolute_difference_as_percent_of_the_mean_size": 10.5, "mean_absolute_difference_in_changes_between_members_as_percent_of_their_mean_size": 15.1}, "RPBE against r²SCAN+rVV10": {"on_each_member's_sign": {"agree": 1, "disagree": 0, "too_close_to_tell": 1}, "on_each_pair's_order": {"agree": 1, "disagree": 0}, "mean_difference": 0.705, "mean_absolute_difference_as_percent_of_the_mean_size": 92.2, "mean_absolute_difference_in_changes_between_members_as_percent_of_their_mean_size": 84.9}, "ωB97M-V on a cluster against r²SCAN+rVV10": {"on_each_member's_sign": {"agree": 2, "disagree": 0}, "on_each_pair's_order": {"agree": 1, "disagree": 0}, "mean_difference": 0.07, "mean_absolute_difference_as_percent_of_the_mean_size": 9.2, "mean_absolute_difference_in_changes_between_members_as_percent_of_their_mean_size": 15.1}}}, {"quantity": "the reaction energy, in eV", "methods_and_checks": ["Plane-wave PAW DFT on slabs in VASP 6.6.1, with no zero-point terms. A learned potential proposed the structures, r²SCAN+rVV10 converged them, and any other method is a single point on those. Where 17 saddles from the same search were set against experiments, mostly for small molecules on silicon and metals, r²SCAN+rVV10's energy from the gas was off by 0.38 eV on average (70% of their mean size), and too low in 16. Against seven measured activation energies of eliminations from silanes, halodisilanes and germanes in the gas, r²SCAN+rVV10 with zero-point terms was off by 0.18 eV on average (8%), and missed our mark on the changes between like reactions (0.28 eV off, or about 100% of their mean size). On those molecules ωB97M-V (7%) and CCSD(T) (5%) met our marks. The highest step of one atom's removal didn't predict the measured activation energies of eight whole etches of Si and SiO₂, and missed our mark. Three of those, all by halogens or their atoms, had a stage for which no path to a stable product was found, and the other five were off by 0.8 eV on average (about 80%). These checks, and any counts of repeated searches, are from calculations in our DFT code, another code. The quickest 26 of 28 steps that were searched afresh in both codes had the same sort of outcome, though in one a search found only a part of the path. Their r²SCAN+rVV10 barriers and other energies differed by a mean 0.018 eV (under 2%), and by at most 0.05 eV but for two reaction energies (0.13 and 0.28 eV), whose searches probably found different products. The other 2 weren't compared. RPBE has no dispersion term, so can put a state that dispersion binds, as it does a large adsorbed molecule, far too high. The methods' agreement is therefore also counted without it. A value “on a cluster” is a hybrid's on the slab, corrected to the named method on a cluster that is cut from it, and so isn't independent of that hybrid's. A relay comes back unchanged, so it can't change this energy. Any differences here only show which forms of the surface and the product each case's search found."], "members": [{"member": "H₂O", "note": "Its own record lists a doubt.", "r²SCAN+rVV10": 0.25, "HSE06-D3(BJ)": 0.43, "rev-vdW-DF2": 0.29, "RPBE": 0.71, "ωB97M-V on a cluster": 0.3}, {"member": "none", "note": "Its own record lists a doubt.", "r²SCAN+rVV10": 0.25, "HSE06-D3(BJ)": 0.43, "rev-vdW-DF2": 0.28, "RPBE": 0.71, "ωB97M-V on a cluster": 0.29}], "agreement": {"margin": 0.03, "all methods but RPBE and ωB97M-V on a cluster": {"on_each_member's_sign": {"agree": 2, "disagree": 0}, "on_each_pair's_order": {"agree": 0, "disagree": 0, "too_close_to_tell": 1}}, "all methods": {"on_each_member's_sign": {"agree": 2, "disagree": 0}, "on_each_pair's_order": {"agree": 0, "disagree": 0, "too_close_to_tell": 1}}, "HSE06-D3(BJ) against r²SCAN+rVV10": {"on_each_member's_sign": {"agree": 2, "disagree": 0}, "on_each_pair's_order": {"agree": 0, "disagree": 0, "too_close_to_tell": 1}, "mean_difference": 0.18, "mean_absolute_difference_as_percent_of_the_mean_size": 72.0, "mean_absolute_difference_in_changes_between_members_as_percent_of_their_mean_size": null}, "rev-vdW-DF2 against r²SCAN+rVV10": {"on_each_member's_sign": {"agree": 2, "disagree": 0}, "on_each_pair's_order": {"agree": 0, "disagree": 0, "too_close_to_tell": 1}, "mean_difference": 0.035, "mean_absolute_difference_as_percent_of_the_mean_size": 14.0, "mean_absolute_difference_in_changes_between_members_as_percent_of_their_mean_size": null}, "RPBE against r²SCAN+rVV10": {"on_each_member's_sign": {"agree": 2, "disagree": 0}, "on_each_pair's_order": {"agree": 0, "disagree": 0, "too_close_to_tell": 1}, "mean_difference": 0.46, "mean_absolute_difference_as_percent_of_the_mean_size": 184.0, "mean_absolute_difference_in_changes_between_members_as_percent_of_their_mean_size": null}, "ωB97M-V on a cluster against r²SCAN+rVV10": {"on_each_member's_sign": {"agree": 2, "disagree": 0}, "on_each_pair's_order": {"agree": 0, "disagree": 0, "too_close_to_tell": 1}, "mean_difference": 0.045, "mean_absolute_difference_as_percent_of_the_mean_size": 18.0, "mean_absolute_difference_in_changes_between_members_as_percent_of_their_mean_size": null}}}]}